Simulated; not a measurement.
{"formula": "Ga2AsP", "space_group": "I-42d", "property": "point defect", "of": {"defect": "C on P's site"}, "method": {"name": "HSE06 supercell at one k-point, with the atoms held where r²SCAN left them after a search in PBEsol, and corrected for its size", "program": "VASP 6.6.1, with our DFT code for the band gap and the permittivities, and pydefect 0.10.1 for the correction"}, "notes": ["Charges from +1 to −1 were calculated, in a supercell of 48 atoms whose images lie 10.4 Å apart. There, at one mean-value k-point, away from Γ, VASP relaxed nine defect structures with PBEsol, and then, with r²SCAN, the best at each charge that the defect held. A relaxation stops, often at its first step in the second functional, once it is predicted to gain under 4 meV more in the first or 8 meV in the second, and that gain is counted. One that runs out of steps may have up to 50 meV left. The size correction (after Kumagai and Oba) uses a static permittivity of 12.3 to 12.4 by axis.", "Only the nearest neighbours are listed, so longer bonds may be left out.", "A shallow level's depth isn't the hybrid's own, since the model takes its mass and permittivity from the study in r²SCAN.", "The remaining notes are on the crystal's structure and ground state.", "The gap in r²SCAN is typically 20 to 30% too narrow, by our tests."], "caution": "Some of these results are doubtful; see the notes after them.", "values": {"host_band_gap_eV": 2.05, "stable_charges": [0, -1], "transition_levels": [{"charges": "0/-1", "above_valence_band_eV": 0.04, "below_conduction_band_eV": 2.02, "kind": "shallow acceptor"}]}, "structure": {"cell": {"a": 5.558, "c": 11.104}, "sites": [["Ga", "8d", 0.2621, 0.25, 0.125], ["As", "4a", 0, 0, 0], ["P", "4b", 0, 0, 0.5]], "relaxed_in": "r²SCAN", "starting_structure": "a calculated one from the Alexandria database"}, "ground_state": {"method": "r²SCAN", "program": "our DFT code", "energy_above_hull_meV_per_atom": 3, "magnetic_order": "none"}, "notes_on_the_results": {"notes": ["VASP then ran HSE06 on two of the defect's structures and on the perfect cell, with the atoms held. Those are the states that were stable in r²SCAN or might become so, and the hybrid hasn't tested any other charge. The valence-band top is the perfect cell's highest level, moved by r²SCAN's step from its k-point to the true top, and the gap of 2.1 eV is HSE06's by our DFT code.", "As the Fermi level rises through the gap, the defect's charge goes from 0 to −1. (0/−1) is shallow: no deeper state of its hole was found, and a hydrogen-like model with a calculated band mass of 0.4 free-electron masses binds it by roughly 0.036 eV. No positive state was found to be stable in the gap.", "Counting from the valence-band top, the study from r²SCAN's energies, in the same gap, has (0/−1) shallow, about 0.036 eV from the valence-band top by a hydrogen-like model.", "At a charge of −1, it has 4 Ga at 2.04 Å, where P had 4 Ga at 2.37 Å.", "In HSE06 some of the charge is in a band at a charge of 0, so that state is left out.", "These further numbers aren't settled. A state at a charge of 0 isn't counted, since some of the charge is in a band. If it is counted, then by HSE06's own states, at 0 and −1, (0/−1) lies 0.15 eV above the valence-band top. The energy of so spread a hole depends on the cell. At its one k-point, the perfect crystal's highest filled level lies 0.19 eV below the valence-band top, and the hole gains up to 0.13 eV by exchange with itself.", "The remaining notes are on the crystal's structure and ground state.", "An estimate puts this formula's other structure higher. It rests on a stored DFT result in our DFT code's r²SCAN+rVV10, shifted by a fit to the scale of our DFT code's r²SCAN. Only the shift depends on a structure that a learned potential relaxed."], "on_the_method": {"known_error": "Only two deep acceptors' levels were checked, which were 0.06 and 0.13 eV deeper than measured."}}, "run_times": {"this_property": ["Our DFT code, r²SCAN single point (8 atoms, 75 k-points): 8 s on 4 vCPUs (Intel Xeon).", "Our DFT code, HSE06 single point with band energies (8 atoms, 75 k-points, bands at 3 k-points): 26 s on 16 vCPUs (AMD EPYC).", "Our DFT code, r²SCAN single point with band energies (8 atoms, 147 k-points, bands at 4 k-points): 10 s on 4 vCPUs (Intel Xeon).", "Our DFT code, r²SCAN DFPT Γ-point phonons, permittivity and Born charges with their ground state (8 atoms, 5×5×5 k-mesh, 8×8×8 k-mesh for the density and further k-points of its own for the field's response): 42 s on 16 vCPUs (AMD EPYC).", "pydefect, finite-size charge corrections, 9 runs: 2 to 3 s each on 4 vCPUs, summing to 21 s.", "Its runs, timed or not, include those on the perfect crystal, and the semilocal search for the defect's structures."]}}